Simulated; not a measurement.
{"formula": "Ba3Sr7", "space_group": "Amm2", "property": "plasma frequency and Fermi velocity", "method": {"name": "r²SCAN", "program": "The DFT code and BoltzTraP2 26.3.1", "known_error": "In our tests on 28 metals, its plasma frequencies missed the measured ones by 13% in the median and were mostly too high, most of all in the magnets Fe and FeSn, at 1.7 and 2.6 times the measured."}, "notes": ["BoltzTraP2 interpolated the bands from 3781 irreducible k-points. The sums over the Fermi surface are at 300 K, without spin–orbit coupling. The plasma frequency is Drude's, unscreened. All electrons are taken to have one mean free path λ, which isn't calculated. Correlations that make electrons heavier are left out."], "caution": "The crystal's structure or ground state is in some doubt; see the notes after the results.", "structure": {"cell": {"a": 7.117, "b": 4.39, "c": 38.028}, "sites": [["Ba", "2a", 0, 0, 0], ["Ba", "2a", 0, 0, 0.3966], ["Ba", "2b", 0.5, 0, 0.1315], ["Sr", "2a", 0, 0, 0.1988], ["Sr", "2a", 0, 0, 0.5994], ["Sr", "2a", 0, 0, 0.7963], ["Sr", "2b", 0.5, 0, 0.3306], ["Sr", "2b", 0.5, 0, 0.5315], ["Sr", "2b", 0.5, 0, 0.7325], ["Sr", "2b", 0.5, 0, 0.9318]], "relaxed_in": "r²SCAN", "starting_structure": "a calculated one from the Alexandria database"}, "values": {"plasma_frequency_eV": 1.07, "rms_fermi_velocity_1e5_m_per_s": 2.16, "resistivity_times_mean_free_path_1e-16_ohm_m2": 112, "lowest_plasma_frequency_eV": 0.82, "highest_plasma_frequency_eV": 1.39, "resistivity_times_mean_free_path_along_best_axis_1e-16_ohm_m2": 70.0, "resistivity_times_mean_free_path_along_worst_axis_1e-16_ohm_m2": 169}, "ground_state": {"method": "r²SCAN", "program": "dft", "energy_above_hull_meV_per_atom": 0, "magnetic_order": "none", "kind_of_order_is_decided_in_this_method": false}, "notes_on_the_results": {"notes": ["The plasma frequency is 1.39 eV along a, 0.90 along b and 0.82 along c, with a root mean square of 1.07. On their own k-mesh, these sums have 0.55 states per eV and atom at the Fermi level.", "The resistivity times λ is 70.0 × 10⁻¹⁶ Ω m² along a, 149 along b and 169 along c, with a harmonic mean of 112.", "The remaining notes are on the crystal's structure and ground state.", "The crystal's relaxation moved far from the starting structure.", "No moments are counted, by the atomic spheres and the net moment, but the run that gives the ground state's energy is spin-polarised, which the real crystal may not be. Its spin density's absolute value adds up to 0.65 μB per atom. Other results here may be for a state without spin. A rougher run with a net moment of 1 μB held in the primitive cell lay 24 meV per atom lower, so a state with moments probably lies lower."]}, "run_times": {"this_property": ["r²SCAN single point with band energies, 31 runs (10 atoms): from 25 s (100 k-points, bands at 80 k-points) to 5.2 min (288 k-points, bands at 776 k-points, spin-polarised) on 16 vCPUs (AMD EPYC), summing to 68 min.", "BoltzTraP2, band interpolation and Boltzmann transport, 4 runs (10 atoms): from 4 s (22 bands, 62 irreducible k-points) to 18 s (22 bands, 1,551 irreducible k-points) on 4 vCPUs (AMD EPYC), summing to 31 s.", "BoltzTraP2, band interpolation and Boltzmann transport (10 atoms, 22 bands, 3,781 irreducible k-points): 52 s on 32 vCPUs (Intel Xeon).", "Together these used 19 vCPU-hours."]}}